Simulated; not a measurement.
{"formula": "Sc2Ir3Ga5", "space_group": "Cmc2_1", "property": "orbital make-up of the electronic states", "method": {"name": "r²SCAN, with Löwdin's projections of the states", "program": "our DFT code", "known_error": "In our tests on 61 crystals, our DFT code and VASP agreed within 0.05 eV on a centre and 1 point on a share nine times in ten, but another choice of orbitals often changes a share by 10 to 60% of itself, and typically moves a centre by 0.1 eV, or by 0.3 for an early metal's d and 0.7 for a metal's p."}, "notes": ["Our DFT code projects the states on free atoms' orbitals, made orthogonal by Löwdin's method, and our own script averages over energy, so counts and shares are approximate.", "A shell's centre is the mean energy of the middle 80% of its filled states, over all its element's atoms, and its marks are the means around their 10% and 90% points. Its count includes its share of the bonds, so a formally empty shell has one too.", "Energies are from the Fermi level, and states are counted down to −12 eV, or −17 for Sc 3d, Ga 4s and Ga 4p. A shell may have gaps between its marks, so its centre is a mean and needn't be a level. Weight in a distant band can pull a mark far out, and the centre too.", "Densities of states are of both spins, and are converged to about 5%, except beside narrow peaks and in dips. Those at the Fermi level are averaged over about 0.1 eV, so beside a steep edge they take in its tail.", "The rest of the states lies in shells that aren't named, such as most elements' outer s, or in no orbital, as between the atoms. Most metals' empty p shells aren't projected on, so their neighbours' counts and shares take in part of that weight.", "The d shell of Sc is wide enough to take in part of the neighbours' states, so its weight in the filled states and at the Fermi level can be too high.", "These states are calculated without spin–orbit coupling, which would split Ir 5d."], "values": {"filled_shells": {"Sc 3d": {"electrons_per_atom": 1.8, "centre_eV": -2.41, "lower_mark_eV": -6.2, "upper_mark_eV": -0.3}, "Ir 5d": {"electrons_per_atom": 8.1, "centre_eV": -2.89, "lower_mark_eV": -4.9, "upper_mark_eV": -1.3}, "Ga 4s": {"electrons_per_atom": 1.1, "centre_eV": -7.05, "lower_mark_eV": -9.7, "upper_mark_eV": -2.6}, "Ga 4p": {"electrons_per_atom": 2.2, "centre_eV": -3.79, "lower_mark_eV": -8.0, "upper_mark_eV": -0.6}}, "states_at_the_fermi_level_per_eV_per_atom": 0.43, "mean_states_per_eV_per_atom_in_ranges_from_the_fermi_level": {"−1.5 to 0 eV": 0.48, "−0.3 to 0 eV": 0.46, "0 to 0.3 eV": 0.44, "0 to 1.5 eV": 0.45}, "shares_at_the_fermi_level_percent": {"Ga 4p": 35, "Sc 3d": 28, "Ir 5d": 26, "Ga 4s": 4, "the rest": 6}, "states_at_the_fermi_level_per_eV_per_atom_of_its_element": {"Sc 3d": 0.61, "Ir 5d": 0.38, "Ga 4s": 0.035, "Ga 4p": 0.3}}, "structure": {"cell": {"a": 4.188, "b": 23.794, "c": 6.668}, "sites": [["Sc", "4a", 0, 0.0233, 0], ["Sc", "4a", 0, 0.3214, 0.0985], ["Ir", "4a", 0, 0.1097, 0.7511], ["Ir", "4a", 0, 0.2733, 0.615], ["Ir", "4a", 0, 0.4526, 0.779], ["Ga", "4a", 0, 0.0989, 0.3742], ["Ga", "4a", 0, 0.2053, 0.9083], ["Ga", "4a", 0, 0.2088, 0.316], ["Ga", "4a", 0, 0.3766, 0.5134], ["Ga", "4a", 0, 0.4475, 0.1651]], "relaxed_in": "r²SCAN", "starting_structure": "a calculated one from the Alexandria database"}, "ground_state": {"method": "r²SCAN", "program": "our DFT code", "energy_above_hull_meV_per_atom": 50, "magnetic_order": "none"}, "notes_on_the_results": {"notes": ["Within 1.5 eV of the Fermi level the density of states, per eV and atom and averaged over about 0.1 eV, is highest (0.61) at +0.55 eV. Within 1.5 eV of the Fermi level it is lowest (0.35) at −1.20 eV."]}, "run_times": {"this_property": ["Our DFT code, r²SCAN single point with density of states (20 atoms, 486 k-points, 2,560-point k-mesh for the density of states): 4.2 min on 16 vCPUs (AMD EPYC)."]}}